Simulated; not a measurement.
{"formula": "MgRuZn", "space_group": "Imma", "property": "Mössbauer parameters", "of": {"nucleus": "99Ru"}, "method": {"name": "r²SCAN", "program": "dft", "known_error": "In our tests its isomer shifts missed 11 measured ones by 0.06 mm/s on average, of a range of 1.9."}, "notes": ["The parameters are for atoms at rest. Velocities are for the γ ray of 89.4 keV. The coupling is eQVzz, for the excited level's tabulated quadrupole moment Q of +231 mb (Stone, IAEA, INDC(NDS)-0833, 2021).", "The isomer shift is against Ru metal, from the density at the nucleus by a straight line that is fitted to the measured shifts of 11 sites. Four of those are complex ions, which we calculated in salts of our own choice. We haven't compared this nucleus's calculated couplings with measured ones.", "Where the asymmetry is near 1, the signs and Vzz's axis say little."], "values": {"sites": {"Ru": {"isomer_shift_mm_per_s": -0.13, "quadrupole_coupling_mm_per_s": 0.55, "Vzz_1e21_V_per_m2": 7.07, "asymmetry": 0.82, "Vzz_axis": "at 29° to its shortest bond (to Ru)"}}}, "structure": {"cell": {"a": 5.05, "b": 5.042, "c": 7.392}, "sites": [["Mg", "4e", 0, 0.25, 0.6339], ["Ru", "4a", 0, 0, 0], ["Zn", "4c", 0.25, 0.25, 0.25]], "relaxed_in": "r²SCAN", "starting_structure": "a calculated one from the Alexandria database"}, "ground_state": {"method": "r²SCAN", "program": "dft", "energy_above_hull_meV_per_atom": 55, "magnetic_order": "none"}, "notes_on_the_results": {"notes": ["By Löwdin's projections, Ru's d orbitals hold 7.82 electrons, and dxy + dx²−y² − (dxz + dyz)/2 − dz² is +0.27, with z along the axis of Vzz. These counts move charge from anions to cations, so they compare only between sites with like neighbours, and to about 0.03 electron. A positive imbalance makes Vzz more positive, but uneven p orbitals, which aren't counted, often outweigh it."]}, "run_times": {"this_property": ["r²SCAN single point with electric field gradients (6 atoms, 16×16×16 k-mesh): 14 s on 16 vCPUs (AMD EPYC).", "r²SCAN single point with electric field gradients (6 atoms, 1,944 k-points): 22 s on 4 vCPUs (AMD EPYC).", "r²SCAN single point (6 atoms, 10×10×10 k-mesh): 22 s on 4 vCPUs (AMD EPYC).", "Together these used 6.7 vCPU-minutes."]}}